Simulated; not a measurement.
{"formula": "Ba4Au2Bi5", "space_group": "P2/m", "property": "orbital make-up of the electronic states", "method": {"name": "r²SCAN+rVV10, with Löwdin's projections of the states", "program": "our DFT code", "known_error": "In our tests on 61 crystals, our DFT code and VASP agreed within 0.05 eV on a centre and 1 point on a share nine times in ten, but another choice of orbitals often changes a share by 10 to 60% of itself, and typically moves a centre by 0.1 eV, or by 0.3 for an early metal's d and 0.7 for a metal's p."}, "notes": ["Our DFT code projects the states on free atoms' orbitals, made orthogonal by Löwdin's method, and our own script averages over energy, so counts and shares are approximate.", "A shell's centre is the mean energy of the middle 80% of its filled states, over all its element's atoms, and its marks are the means around their 10% and 90% points. Its count includes its share of the bonds, so a formally empty shell has one too.", "Energies are from the Fermi level, and states are counted down to −12 eV, or −17 for Ba 5p, Bi 6s and Bi 6p. A shell may have gaps between its marks, so its centre is a mean and needn't be a level. Weight in a distant band can pull a mark far out, and the centre too.", "Densities of states are of both spins, and are converged to about 5%, except beside narrow peaks and in dips. Those at the Fermi level are averaged over about 0.1 eV, so beside a steep edge they take in its tail.", "The rest of the states lies in shells that aren't named, such as most elements' outer s, or in no orbital, as between the atoms. Most metals' empty p shells aren't projected on, so their neighbours' counts and shares take in part of that weight.", "The empty d shell of Ba is projected on for the shares, and not for the counts.", "The d shell of Ba is wide enough to take in part of the neighbours' states, so its weight at the Fermi level can be too high.", "These states are calculated without spin–orbit coupling, which would split Au 5d, Ba 5p and Bi 6p."], "values": {"filled_shells": {"Ba 5p": {"electrons_per_atom": 6.0, "centre_eV": -14.01, "lower_mark_eV": -14.3, "upper_mark_eV": -13.5}, "Au 5d": {"electrons_per_atom": 9.8, "centre_eV": -4.49, "lower_mark_eV": -5.3, "upper_mark_eV": -3.4}, "Bi 6s": {"electrons_per_atom": 1.9, "centre_eV": -10.69, "lower_mark_eV": -12.0, "upper_mark_eV": -7.7}, "Bi 6p": {"electrons_per_atom": 4.0, "centre_eV": -2.15, "lower_mark_eV": -5.3, "upper_mark_eV": -0.7}}, "states_at_the_fermi_level_per_eV_per_atom": 0.34, "mean_states_per_eV_per_atom_in_ranges_from_the_fermi_level": {"−1.5 to 0 eV": 0.55, "−0.3 to 0 eV": 0.31, "0 to 0.3 eV": 0.35, "0 to 1.5 eV": 0.5}, "shares_at_the_fermi_level_percent": {"Bi 6p": 50, "Ba 5d": 28, "Bi 6s": 3, "Au 5d": 3, "the rest": 15}, "states_at_the_fermi_level_per_eV_per_atom_of_its_element": {"Ba 5d": 0.26, "Au 5d": 0.058, "Bi 6s": 0.025, "Bi 6p": 0.37}}, "structure": {"cell": {"a": 8.126, "b": 4.947, "c": 9.662, "beta": 90.84}, "sites": [["Ba", "2m", 0.2517, 0, 0.3887], ["Ba", "2m", 0.2727, 0, 0.8673], ["Au", "2n", 0.4113, 0.5, 0.6167], ["Bi", "1b", 0, 0.5, 0], ["Bi", "2n", 0.0665, 0.5, 0.6578], ["Bi", "2n", 0.3879, 0.5, 0.1294]], "relaxed_in": "r²SCAN+rVV10", "starting_structure": "a calculated one from the Alexandria database"}, "ground_state": {"method": "r²SCAN+rVV10", "program": "our DFT code", "energy_above_hull_meV_per_atom": 66, "magnetic_order": "none"}, "notes_on_the_results": {"notes": ["Within 1.5 eV of the Fermi level the density of states, per eV and atom and averaged over about 0.1 eV, is highest (0.89) at −1.25 eV. Within 1.5 eV of the Fermi level it is lowest (0.29) at −0.25 eV."]}, "run_times": {"this_property": ["Our DFT code, r²SCAN+rVV10 single point with density of states, 2 runs (11 atoms, 140 k-points, 728-point k-mesh for the density of states): 54 to 71 s each on 16 vCPUs (AMD EPYC).", "Of these, the runs added for the analysis of the shells (methods run: r²SCAN+rVV10) used 19 vCPU-minutes.", "Of these, the runs added for the analysis of the Fermi level (methods run: r²SCAN+rVV10) used 14 vCPU-minutes.", "A calculation may also rest on runs that weren't added for it."]}}